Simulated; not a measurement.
{"formula": "TiF3", "space_group": "Cmmm", "property": "quasiparticle band gap", "method": {"name": "G₀W₀ from HSE06, without phonons or spin–orbit coupling, but for the values that name the coupling", "program": "VASP 6.6.1", "known_error": "In our tests on 15 magnetic insulators of 3d metals, G₀W₀ from HSE06 was within 0.45 eV of the measured gap, mostly an optical one, in five of divalent manganese, and 0.8 to 1.8 eV too wide in the others, but in one more, which r²SCAN leaves nearly without a gap, it was 1.1 eV too narrow."}, "notes": ["The d orbitals of Ti are filled as in the ground state, but neither HSE06 nor G₀W₀ has a U.", "Whether the gap is direct is judged in the zone of the magnetic cell, which is twice as large as the crystal's primitive cell and folds its bands.", "Excitations within a partly filled d shell can absorb light far below this gap.", "VASP gives the quasiparticle levels, in the ground state's magnetic order, and our own scripts extrapolate them in k-points and basis and interpolate them between k-points.", "The remaining notes are on the crystal's structure and ground state.", "r²SCAN+U can choose the wrong magnetic order, or give one to a crystal that really has none.", "A U can give moments to a compound with one d electron that really has none, as it does the metal SrVO₃, and VO₂, whose ions really pair.", "With a U, an order of the d orbitals can distort a crystal far more than it really does."], "caution": "Some of these results are doubtful; see the notes after them.", "structure": {"cell": {"a": 5.422, "b": 5.707, "c": 3.971}, "sites": [["Ti", "2a", 0, 0, 0], ["F", "2d", 0, 0, 0.5], ["F", "4e", 0.25, 0.25, 0]], "relaxed_in": "r²SCAN+U (U = 1.4 eV on Ti)", "starting_structure": "a calculated one from the Materials Project"}, "values": {"band_gap_eV": 5.31, "gap_type": "indirect, but nearly direct", "least_direct_gap_eV": 5.37, "numerical_error_eV": 0.16, "band_gap_with_spin_orbit_eV": 5.31, "band_gap_in_HSE06_eV": 2.62, "quasiparticle_weight_at_valence_top": 0.8, "quasiparticle_weight_at_conduction_bottom": 0.8}, "ground_state": {"method": "r²SCAN+U", "program": "our DFT code", "energy_above_hull_meV_per_atom": 19, "band_gap_eV": 1.41, "magnetic_order": "antiferromagnetic"}, "notes_on_the_results": {"notes": ["Other k-points, in another valley or along a flat band, lie so near an edge in energy that whether the gap is direct is too close to tell.", "By their charge within the atoms' spheres, the states at the top are 78% Ti d and 12% F p, and those at the bottom 80% Ti d. In these runs HSE06's own gap is 2.62 eV. The electrons' permittivity ε∞, in the RPA on HSE06's orbitals, is 2.0 on the finest mesh. The quasiparticles' weights Z are 0.80 at the top and 0.80 at the bottom.", "Convergence: meshes of 4 and 16 k-points, with the screening and the empty bands cut off at 100 eV, put the two edge states 5.08 eV apart. Extrapolating the mesh changes that by +0.01 eV, and extrapolating the basis by +0.21 eV. These steps are numerical, and only their sum is G₀W₀'s gap. The basis's effect was found by G₀W₀ from r²SCAN+U on a coarse mesh, with cutoffs of up to 400 eV, and carried to these states by a fit on their orbitals. The gap's numerical error is about ±0.16 eV, mostly from the basis.", "With spin–orbit coupling and the spins along c, the gap is 5.31 eV. The shifts are those of like states in self-consistent r²SCAN+U, at the edges' k-points and others near them in energy. That run has a U of 4 eV, starts from the collinear filling of the d orbitals, and tries no other.", "The remaining notes are on the crystal's structure and ground state.", "The crystal's relaxation began in space group Pm-3m with 4 atoms in the primitive cell, and didn't keep that symmetry.", "The crystal lies 19 meV per atom above another structure of this formula, one from the Materials Project in space group C2/c."]}, "run_times": {"this_property": ["Our DFT code, r²SCAN+U single point with band energies (8 atoms, 300 k-points, bands at 1 k-point, spin-polarised): 11 s on 4 vCPUs (AMD EPYC)."]}}